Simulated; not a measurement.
{"formula": "BaAg2HfSe4", "space_group": "I222", "property": "phonon spectrum", "method": {"name": "harmonic phonons by finite displacements in r²SCAN+rVV10", "program": "Our DFT code for the forces and phonopy 4.13 for the interpolation, with our own scripts for the force constants and sums", "known_error": "In our tests of r²SCAN, 11 of 136 crystals with a measured structure had an imaginary mode, and in 7 crystals whose lowest mode was at 20i to 73i cm⁻¹, VASP's lay within 9 cm⁻¹ of it."}, "notes": ["The force constants are from frozen waves at 5 distinct wavevectors, on a superlattice that is at least 13 Å across.", "The LO–TO splitting is from Born charges and ε∞ found by perturbation theory in our DFT code with r²SCAN.", "The optical frequencies at Γ are without the shift of the longitudinal modes.", "The zone's boundary is listed only where a wave doubles the cell.", "The dispersion's lines are in the reciprocal axes of the conventional cell, and run from Γ up to the wave that doubles the primitive cell. A point with * is interpolated, which is least sure for the lowest branches, and can make a real mode imaginary. At ζ = 0 the longitudinal modes have their shift for that direction.", "A negative frequency is an imaginary one.", "Wavevectors q are in the reciprocal axes of the conventional cell.", "The values leave out spin–orbit coupling.", "The remaining notes are on the crystal's structure and ground state.", "r²SCAN+rVV10 puts Cu's and Ag's filled d levels too high, so such a compound's gap is typically 0.6 to 1.1 eV too narrow, and can close."], "caution": "Some of these results are doubtful; see the notes after them.", "values": {"has_imaginary_modes": null, "highest_frequency_cm-1": 252, "optical_frequencies_at_gamma_cm-1": [31, 33, 44, 45, 54, 73, 81, 90, 93, 96, 97, 102, 116, 139, 158, 199, 202, 216, 231, 232, 235], "highest_longitudinal_frequency_at_gamma_cm-1": 252, "frequencies_at_zone_boundary_cm-1": {"q = (0, 0, 1)": [-3, 26, 34, 45, 49, 50, 53, 61, 77, 79, 86, 88, 89, 95, 98, 110, 115, 171, 195, 202, 223, 232, 246, 247], "q = (0, 1/2, 1/2)": [22, 34, 34, 42, 43, 50, 55, 61, 67, 71, 86, 88, 90, 98, 110, 111, 137, 156, 200, 202, 221, 233, 234, 249], "q = (1/2, 0, 1/2)": [27, 27, 36, 39, 52, 54, 56, 62, 62, 66, 81, 89, 92, 95, 109, 111, 144, 151, 197, 204, 220, 232, 242, 242], "q = (1/2, 1/2, 0)": [28, 28, 32, 34, 37, 50, 56, 59, 69, 73, 84, 88, 94, 98, 106, 113, 143, 152, 197, 204, 220, 233, 240, 242]}, "dispersion_cm-1": {"(ζ, 0, 0)": {"ζ = 0": [0, 0, 0, 31, 33, 44, 49, 54, 73, 81, 90, 93, 97, 102, 102, 116, 139, 158, 202, 205, 216, 232, 235, 248], "ζ = 1/4*": [13, 17, 31, 34, 39, 47, 53, 58, 66, 73, 88, 89, 95, 101, 105, 115, 142, 154, 200, 205, 218, 234, 236, 245], "ζ = 1/2*": [22, 27, 32, 36, 43, 55, 58, 59, 66, 67, 82, 84, 96, 100, 108, 110, 144, 151, 197, 205, 220, 239, 239, 240], "ζ = 3/4*": [8, 27, 35, 36, 47, 51, 55, 58, 76, 76, 79, 85, 95, 97, 101, 112, 125, 164, 195, 203, 224, 233, 244, 245], "ζ = 11/12*": [-4, 26, 34, 45, 45, 52, 53, 61, 77, 78, 86, 86, 91, 95, 98, 112, 114, 170, 195, 202, 223, 232, 246, 247], "ζ = 1": [-3, 26, 34, 45, 49, 50, 53, 61, 77, 79, 86, 88, 89, 95, 98, 110, 115, 171, 195, 202, 223, 232, 246, 247]}, "(0, ζ, 0)": {"ζ = 0": [0, 0, 0, 31, 33, 45, 47, 64, 73, 81, 90, 93, 96, 97, 111, 116, 139, 158, 199, 205, 216, 231, 232, 252], "ζ = 1/4*": [12, 18, 28, 30, 40, 45, 46, 61, 69, 76, 89, 93, 95, 97, 111, 114, 144, 153, 200, 203, 219, 230, 236, 250], "ζ = 1/2*": [23, 26, 32, 36, 46, 52, 52, 61, 67, 68, 85, 86, 95, 99, 108, 112, 138, 156, 200, 202, 222, 230, 240, 247], "ζ = 3/4*": [19, 25, 33, 41, 47, 52, 56, 60, 71, 79, 82, 83, 95, 96, 101, 113, 120, 167, 197, 202, 223, 231, 244, 246], "ζ = 1": [-3, 26, 34, 45, 49, 50, 53, 61, 77, 79, 86, 88, 89, 95, 98, 110, 115, 171, 195, 202, 223, 232, 246, 247]}, "(0, 0, ζ)": {"ζ = 0": [0, 0, 0, 31, 36, 44, 45, 54, 73, 81, 93, 95, 96, 97, 102, 130, 139, 159, 199, 202, 216, 231, 235, 249], "ζ = 1/4*": [6, 14, 23, 31, 39, 42, 48, 58, 71, 80, 86, 94, 96, 98, 101, 128, 134, 162, 199, 202, 218, 231, 237, 247], "ζ = 1/2*": [8, 26, 29, 34, 42, 53, 53, 65, 69, 78, 79, 90, 95, 97, 98, 121, 126, 167, 197, 202, 221, 232, 241, 245], "ζ = 3/4*": [6, 28, 32, 39, 47, 52, 57, 62, 75, 76, 86, 86, 93, 94, 95, 112, 119, 170, 196, 202, 223, 232, 245, 245], "ζ = 1": [-3, 26, 34, 45, 49, 50, 53, 61, 77, 79, 86, 88, 89, 95, 98, 110, 115, 171, 195, 202, 223, 232, 246, 247]}}, "density_of_states": {"bin_width_cm-1": 20, "percent_of_modes": [2, 14, 14, 12, 17, 8, 2, 5, 1, 4, 6, 9, 6], "percent_imaginary": "<0.1"}, "mean_frequency_cm-1": null, "zero_point_energy_meV_per_atom": null, "vibrational_entropy_J_per_K_mol_atoms": null, "isochoric_heat_capacity_J_per_K_mol_atoms": null}, "structure": {"cell": {"a": 6.865, "b": 7.573, "c": 8.509}, "sites": [["Ag", "4i", 0, 0, 0.333], ["Ba", "2b", 0.5, 0, 0], ["Hf", "2d", 0, 0.5, 0], ["Se", "8k", 0.1996, 0.2998, 0.8271]], "relaxed_in": "r²SCAN+rVV10", "starting_structure": "a calculated one from the Alexandria database"}, "ground_state": {"method": "r²SCAN+rVV10", "program": "our DFT code", "energy_above_hull_meV_per_atom": 91, "magnetic_order": "none"}, "notes_on_the_results": {"notes": ["It isn't settled whether any mode is imaginary. The lowest calculated mode is 3i cm⁻¹ at the zone-boundary point q = (0, 0, 1). That mode's stiffness is within the calculation's noise of zero. It has 80% of its kinetic energy on Ag and 16% on Se. Ag moves furthest.", "The sums over the modes don't count as values, since they need every mode to be real, which is in doubt. With every imaginary mode taken as a real one of the same size, the sums over the zone give a mean frequency of 112 cm⁻¹, a zero-point energy of 20.8 meV per atom, and at 298 K an entropy of 46.7 and a heat capacity of 24.1 J/(K·mol of atoms). The lowest gap in the spectrum runs from 171 to 195 cm⁻¹."]}, "run_times": {"this_property": ["Our DFT code, r²SCAN+rVV10 single point (8 atoms, 256 k-points): 38 s on 4 vCPUs (AMD EPYC).", "Our DFT code, r²SCAN+rVV10 single point, 57 runs: from 16 s (8 atoms, 256 k-points) to 78 s (16 atoms, 128 k-points) on 16 vCPUs (AMD EPYC), summing to 35 min.", "Our DFT code, r²SCAN DFPT permittivity and Born charges with their ground state (8 atoms, 108 k-points, further k-points of its own for the field's response): 54 s on 16 vCPUs (AMD EPYC).", "phonopy, phonon spectrum and thermal properties from given force constants (8 atoms): 2 s on 4 vCPUs (AMD EPYC).", "phonopy, phonon density of states from given force constants (8 atoms): 2 s on 4 vCPUs (AMD EPYC).", "phonopy, phonon dispersion from given force constants (8 atoms): 1 s on 4 vCPUs (AMD EPYC).", "Together these used 9.7 vCPU-hours."]}}